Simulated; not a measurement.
{"formula": "Hf2Pt9Sb", "space_group": "P4/mmm", "property": "electric field gradients and quadrupole couplings", "method": {"name": "r²SCAN", "program": "dft", "known_error": "These runs use's own PAW data, which differ from the ground state's."}, "notes": ["The gradients are for atoms at rest. Vzz is the tensor's principal value of largest size. A coupling is the size of eQVzz/h, for the isotope's tabulated quadrupole moment Q (Stone, IAEA, INDC(NDS)-0833, 2021). A site's number counts its element's sites in the structure's order.", "Spin–orbit coupling is left out, which can move the gradients at and beside Hf, Pt and Sb. In our tests it moved some heavy elements' by next to nothing, and Bi's in Bi₂Se₃ by over half."], "caution": "Some of these results are doubtful; see the notes after them.", "values": {"sites": {"Hf": {"Vzz_1e21_V_per_m2": -1.49, "asymmetry": 0.0, "isotope": "177Hf", "quadrupole_coupling_size_MHz": 121, "highest_NQR_line_MHz": 26.0}, "Pt1": {"Vzz_1e21_V_per_m2": -16.2, "asymmetry": 0.0, "Vzz_axis": "along c"}, "Pt2": {"Vzz_1e21_V_per_m2": -10.1, "asymmetry": 0.46, "Vzz_axis": "at right angles to c"}, "Pt3": {"Vzz_1e21_V_per_m2": -10.0, "asymmetry": 0.0, "Vzz_axis": "along c"}, "Pt4": {"Vzz_1e21_V_per_m2": -14.8, "asymmetry": 0.2, "Vzz_axis": "at right angles to c"}, "Sb": {"Vzz_1e21_V_per_m2": 6.67, "asymmetry": 0.0, "isotope": "121Sb", "quadrupole_coupling_size_MHz": 87.6, "highest_NQR_line_MHz": 26.3}}}, "structure": {"cell": {"a": 4.015, "c": 12.131}, "sites": [["Hf", "2g", 0, 0, 0.3353], ["Pt", "1c", 0.5, 0.5, 0], ["Pt", "2e", 0, 0.5, 0.5], ["Pt", "2h", 0.5, 0.5, 0.3354], ["Pt", "4i", 0, 0.5, 0.1735], ["Sb", "1a", 0, 0, 0]], "relaxed_in": "r²SCAN", "starting_structure": "a calculated one from the Alexandria database"}, "ground_state": {"method": "r²SCAN", "program": "dft", "energy_above_hull_meV_per_atom": 45, "magnetic_order": "none"}, "notes_on_the_results": {"notes": ["By Löwdin's projections in the DFT code, Pt1's d orbitals hold 9.10 electrons, and dxy + dx²−y² − (dxz + dyz)/2 − dz² is −0.01, with z along the axis of Vzz; Pt2's d orbitals hold 8.99 electrons, and dxy + dx²−y² − (dxz + dyz)/2 − dz² is −0.02, with z along the axis of Vzz; Pt4's d orbitals hold 9.05 electrons, and dxy + dx²−y² − (dxz + dyz)/2 − dz² is −0.03, with z along the axis of Vzz. These counts move charge from anions to cations, so they compare only between sites with like neighbours, and to about 0.03 electron. A positive imbalance makes Vzz more positive, but uneven p orbitals, which aren't counted, often outweigh it.", "The gradient at Pt1, Pt2, Pt3 and Pt4 is what is left of large parts that cancel.", "At Hf and Sb, a coarser mesh of k-points may change the gradient by up to a quarter, or by 0.04 × 10²¹ V/m² where it is small.", "We haven't compared a gradient at Pt1, Pt2, Pt3 and Pt4 with measurement, so the known error doesn't cover it."]}, "run_times": {"this_property": ["r²SCAN single point with electric field gradients (12 atoms, 968 k-points): 34 s on 4 vCPUs (Intel Xeon).", "r²SCAN single point with electric field gradients on a coarser k-mesh as a check (12 atoms, 432 k-points): 50 s on 4 vCPUs (Intel Xeon).", "r²SCAN single point (12 atoms, 432 k-points): 52 s on 4 vCPUs (Intel Xeon).", "Together these used 9.1 vCPU-minutes."]}}